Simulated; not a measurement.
{"formula": "NaIr(SO4)2", "space_group": "C2/m", "property": "orbital make-up of the electronic states", "method": {"name": "r²SCAN, with Löwdin's projections of the states", "program": "our DFT code", "known_error": "In our tests on 61 crystals, our DFT code and VASP agreed within 0.05 eV on a centre and 1 point on a share nine times in ten, but another choice of orbitals often changes a share by 10 to 60% of itself, and typically moves a centre by 0.1 eV, or by 0.3 for an early metal's d and 0.7 for a metal's p."}, "notes": ["Our DFT code projects the states on free atoms' orbitals, made orthogonal by Löwdin's method, and our own script averages over energy, so counts and shares are approximate.", "A shell's centre is the mean energy of the middle 80% of its filled states, over all its element's atoms, and its marks are the means around their 10% and 90% points. Its count includes its share of the bonds, so a formally empty shell has one too.", "What a shell has below the lowest energy that is counted, as in the 2s bands of N, O and F, is left out, so its count can be short.", "Energies are from the valence-band top, and states are counted down to −12 eV. A shell may have gaps between its marks, so its centre is a mean and needn't be a level. Weight in a distant band can pull a mark far out, and the centre too.", "The shares of the highest filled and the lowest empty state are means over any states that are degenerate with them. Those within 0.3 eV can differ, since a flatter band nearby can outweigh that state.", "The rest of the states lies in shells that aren't named, such as most elements' outer s, or in no orbital, as between the atoms. Most metals' empty p shells aren't projected on, so their neighbours' counts and shares take in part of that weight.", "These states are calculated without spin–orbit coupling, which would split Ir 5d.", "The remaining notes are on the crystal's structure and ground state.", "In our tests on compounds of Rh, Ir, Pd, Pt or Au with oxygen or a halogen, the gap in r²SCAN was typically 30 to 50% narrower than HSE06's, which may itself be too wide."], "values": {"filled_shells": {"Ir 5d": {"electrons_per_atom": 7.1, "centre_eV": -2.15, "lower_mark_eV": -7.8, "upper_mark_eV": -0.2}, "S 3p": {"electrons_per_atom": 1.2, "centre_eV": -8.12, "lower_mark_eV": -9.5, "upper_mark_eV": -4.5}, "O 2p": {"electrons_per_atom": 4.9, "centre_eV": -4.99, "lower_mark_eV": -9.2, "upper_mark_eV": -2.3}}, "shares_within_0.3_eV_of_the_valence_band_top_percent": {"Ir 5d": 63, "O 2p": 35, "the rest": 1}, "shares_within_0.3_eV_of_the_conduction_band_bottom_percent": {"Ir 5d": 62, "O 2p": 19, "S 3p": 5, "the rest": 14}, "shares_of_the_highest_filled_state_percent": {"Ir 5d": 62, "O 2p": 36, "the rest": 1}, "shares_of_the_lowest_empty_state_percent": {"Ir 5d": 62, "O 2p": 18, "S 3p": 6, "the rest": 14}}, "structure": {"cell": {"a": 7.971, "b": 5.18, "c": 7.118, "beta": 91.95}, "sites": [["Na", "2a", 0, 0, 0], ["Ir", "2c", 0, 0, 0.5], ["S", "4i", 0.3615, 0, 0.7176], ["O", "4i", 0.2541, 0, 0.5435], ["O", "4i", 0.2769, 0, 0.8925], ["O", "8j", 0.0263, 0.2652, 0.2878]], "relaxed_in": "r²SCAN", "starting_structure": "a calculated one, made by putting other elements into a structure from the Materials Project or the Crystallography Open Database and relaxing it with the learned potential PET-OMat"}, "ground_state": {"method": "r²SCAN", "program": "our DFT code", "energy_above_hull_meV_per_atom": 0, "magnetic_order": "none"}, "run_times": {"this_property": ["Our DFT code, r²SCAN single point with density of states (12 atoms, 144 k-points, 1,352-point k-mesh for the density of states): 16 s on 16 vCPUs (Intel Xeon)."]}}